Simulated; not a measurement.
{"formula": "SrAgAs", "space_group": "P6_3/mmc", "property": "effective masses", "method": {"name": "r²SCAN without spin–orbit coupling or phonons, as the bare bands' conductivity masses, averaged over each edge's carriers at 300 K", "program": "The DFT code and BoltzTraP2 26.3.1"}, "notes": ["A carrier's mass is the harmonic mean over directions.", "The distance to the next band is the least at one k-point, among the states within 0.1 eV of the edge.", "Spin–orbit coupling splits a degenerate valence top, and can make the holes' density-of-states mass lighter."], "caution": "Some of these results are doubtful; see the notes after them.", "structure": {"cell": {"a": 4.537, "c": 8.381}, "sites": [["Sr", "2a", 0, 0, 0], ["Ag", "2c", "1/3", "2/3", 0.25], ["As", "2d", "1/3", "2/3", 0.75]], "relaxed_in": "r²SCAN", "starting_structure": "a measured one from the Crystallography Open Database"}, "values": {"electron_mass_mₑ": 0.029, "electron_masses_by_direction_mₑ": {"in the ab plane": 0.02, "along c": 0.27}, "electron_density_of_states_mass_mₑ": 0.039, "effective_density_of_conduction_states_at_300_K_per_cm3": 2e+17, "conduction_bottom_at": "Γ", "distance_to_the_next_conduction_band_eV": 0.58, "hole_mass_mₑ": 0.18, "hole_masses_by_direction_mₑ": {"in the ab plane": 0.13, "along c": 0.83}, "hole_density_of_states_mass_mₑ": 0.34, "effective_density_of_valence_states_at_300_K_per_cm3": 5.1e+18, "valence_top_at": "Γ", "distance_to_the_next_valence_band_eV": 0.0}, "ground_state": {"method": "r²SCAN", "program": "dft", "energy_above_hull_meV_per_atom": 0, "magnetic_order": "none"}, "notes_on_the_results": {"notes": ["Two bands meet at the valence top.", "The gap of these bands, 0.10 eV, is well under HSE06's with spin–orbit coupling, 0.29, so a light band's mass is probably too light.", "The remaining notes are on the crystal's structure and ground state.", "Learned potentials relaxed some other structures of this formula and put them higher, and DFT didn't calculate them, so one may still be lower.", "In r²SCAN, a gap as narrow as this crystal's is often half the real one, or less."], "on_the_method": {"known_error": "These bands' gap is far from HSE06's, which our tests don't cover, and a light band's mass can then be off by a factor of two or more."}}, "run_times": {"this_property": ["r²SCAN single point with band energies, 4 runs (6 atoms, 196 k-points): from 5 s (bands at 36 k-points) to 9 s (bands at 76 k-points) on 4 vCPUs (AMD EPYC), summing to 29 s.", "r²SCAN single point with band energies, 2 runs (6 atoms, 196 k-points, bands at 320 k-points): 6 to 11 s each on 16 vCPUs.", "BoltzTraP2, band interpolation and Boltzmann transport (6 atoms, 5 bands, 192 irreducible k-points): 16 s on 4 vCPUs (AMD EPYC).", "Together these used 7.5 vCPU-minutes."]}}